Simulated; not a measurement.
{"formula": "Ni4Pd", "space_group": "Immm", "property": "orbital make-up of the electronic states", "method": {"name": "r²SCAN, with Löwdin's projections of the states", "program": "our DFT code", "known_error": "In our tests on 61 crystals, our DFT code and VASP agreed within 0.05 eV on a centre and 1 point on a share nine times in ten, but another choice of orbitals often changes a share by 10 to 60% of itself, and typically moves a centre by 0.1 eV, or by 0.3 for an early metal's d and 0.7 for a metal's p."}, "notes": ["Our DFT code projects the states on free atoms' orbitals, made orthogonal by Löwdin's method, and our own script averages over energy, so counts and shares are approximate.", "A shell's centre is the mean energy of the middle 80% of its filled states, over all its element's atoms, and its marks are the means around their 10% and 90% points. Its count includes its share of the bonds, so a formally empty shell has one too.", "Energies are from the Fermi level, and states are counted down to −12 eV. A shell may have gaps between its marks, so its centre is a mean and needn't be a level. Weight in a distant band can pull a mark far out, and the centre too.", "Densities of states are of both spins, and are converged to about 5%, except beside narrow peaks and in dips. Those at the Fermi level are averaged over about 0.1 eV, so beside a steep edge they take in its tail.", "The rest of the states lies in shells that aren't named, such as most elements' outer s, or in no orbital, as between the atoms. Most metals' empty p shells aren't projected on, so their neighbours' counts and shares take in part of that weight.", "The remaining notes are on the crystal's structure and ground state.", "r²SCAN can give a metal moments that are too large, or that the real one lacks, and can choose the wrong order."], "values": {"filled_shells": {"Ni 3d": {"electrons_per_atom": 8.8, "centre_eV": -2.28, "lower_mark_eV": -4.3, "upper_mark_eV": -0.8}, "Pd 4d": {"electrons_per_atom": 9.3, "centre_eV": -3.56, "lower_mark_eV": -5.5, "upper_mark_eV": -1.1}}, "states_at_the_fermi_level_per_eV_per_atom": 1.2, "mean_states_per_eV_per_atom_in_ranges_from_the_fermi_level": {"−1.5 to 0 eV": 1.71, "−0.3 to 0 eV": 1.01, "0 to 0.3 eV": 1.52, "0 to 1.5 eV": 0.66}, "shares_at_the_fermi_level_percent": {"Ni 3d": 83, "Pd 4d": 10, "the rest": 8}, "states_at_the_fermi_level_per_eV_per_atom_of_its_element": {"Ni 3d": 1.25, "Pd 4d": 0.58}}, "structure": {"cell": {"a": 2.568, "b": 3.489, "c": 12.851}, "sites": [["Ni", "4i", 0, 0, 0.2026], ["Ni", "4i", 0, 0, 0.3904], ["Pd", "2a", 0, 0, 0]], "relaxed_in": "r²SCAN", "starting_structure": "a calculated one from the Alexandria database"}, "ground_state": {"method": "r²SCAN", "program": "our DFT code", "energy_above_hull_meV_per_atom": 42, "magnetic_order": "ferromagnetic"}, "notes_on_the_results": {"notes": ["Within 1.5 eV of the Fermi level the density of states, per eV and atom and averaged over about 0.1 eV, is highest (2.93) at −1.25 eV. Within 1.5 eV of the Fermi level it is lowest (0.27) at the upper end of that range."]}, "run_times": {"this_property": ["Our DFT code, r²SCAN single point with density of states (5 atoms, 14×14×14 k-mesh, 26×26×26 k-mesh for the density of states, spin-polarised): 80 s on 16 vCPUs (AMD EPYC)."]}}